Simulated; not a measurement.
{"formula": "LiCd2AlTe4", "space_group": "I-4", "property": "relaxed structure and formation energy", "method": {"name": "r²SCAN+rVV10", "program": "dft"}, "notes": ["A learned potential took the relaxation's first steps, and DFT finished it. No distortion of lower symmetry was looked for, except any that an order of spins or orbitals brings, so the crystal may be unstable against one.", "The values with spin–orbit coupling rest on a further run, with no atom moved. All the others leave it out.", "The hull is built from a list of measured and predicted phases of these elements, in the same method. Most of those were relaxed by a learned potential and then loosely by DFT, which in a few left the potential's cell as it was.", "A label such as Cd1 counts that element's sites, in the structure's order.", "The formation energy is relative to bcc Li, hcp Cd, fcc Al and trigonal Te.", "Our list of phases has no other structure of this formula, so none was compared.", "The gap in r²SCAN+rVV10 is typically 20 to 30% too narrow, by our tests.", "With spin–orbit coupling a gap in r²SCAN+rVV10 is usually too narrow, so it needn't be nearer the real one than the gap without."], "structure": {"cell": {"a": 6.323, "c": 12.721}, "sites": [["Li", "2a", 0, 0, 0], ["Cd", "2b", 0, 0, 0.5], ["Cd", "2c", 0, 0.5, 0.25], ["Al", "2d", 0, 0.5, 0.75], ["Te", "8g", 0.2272, 0.2564, 0.8732]], "relaxed_in": "r²SCAN+rVV10", "before_relaxation": {"source": "a calculated one from the Alexandria database", "space_group": "I-4", "cell": {"a": 6.407, "c": 12.9}, "sites": [["Li", "2a", 0, 0, 0], ["Cd", "2b", 0, 0, 0.5], ["Cd", "2c", 0, 0.5, 0.25], ["Al", "2d", 0, 0.5, 0.75], ["Te", "8g", 0.2267, 0.2572, 0.8729]]}}, "values": {"formation_energy_eV_per_atom": -0.67, "energy_above_hull_meV_per_atom": 2, "cohesive_energy_eV_per_atom": 2.92, "band_gap_eV": 1.99, "gap_is_direct": true, "least_direct_gap_eV": 1.99, "density_g_per_cm3": 5.02, "volume_Å3_per_atom": 31.79, "magnetic_order": "none", "formation_energy_with_spin_orbit_eV_per_atom": -0.661, "band_gap_with_spin_orbit_eV": 1.73, "least_direct_gap_with_spin_orbit_eV": 1.73, "dimensions_of_bonding": 3, "is_polar": false, "nearest_neighbours_Å": {"Al–Te": 2.62, "Li–Te": 2.7, "Cd–Te": 2.82}, "neighbours": {"Li": "4 Te at 2.70 Å [LiTe₄ tetrahedron]", "Cd1": "4 Te at 2.82 Å [CdTe₄ tetrahedron]", "Cd2": "4 Te at 2.84 Å [CdTe₄ tetrahedron]", "Al": "4 Te at 2.62 Å [AlTe₄ tetrahedron]", "Te": "1 Al at 2.62 Å, 1 Li at 2.70 Å and 2 Cd at 2.82 and 2.84 Å"}, "lowest_mixture_of_other_formulas": [{"formula": "CdTe", "space_group": "F-43m", "share_of_atoms": 0.5, "formation_energy_eV_per_atom": -0.517, "structure_is_from": "the Materials Project"}, {"formula": "LiAlTe2", "space_group": "I-42d", "share_of_atoms": 0.5, "formation_energy_eV_per_atom": -0.826, "structure_is_from": "the Materials Project"}], "energy_above_that_mixture_meV_per_atom": 2}, "notes_on_the_results": {"notes": ["Through its 4 Te, Li shares corners with 8 Cd and 4 Al. Through its 4 Te, each Cd shares corners with 4 Li, 4 Cd (Cd–Te–Cd 105°) and 4 Al. Through its 4 Te, Al shares corners with 4 Li and 8 Cd.", "The relaxed crystal is itself among the listed phases, one from Alexandria.", "No moments survive from a start with parallel spins.", "The band gap is direct, at Γ."], "on_the_method": {"known_error": "On compounds with a large volume per atom in our tests, it missed measured formation enthalpies by 0.06 eV per atom and volumes by 1.7% on average. Its competing phases and elements may have used any of our builds. Put on one zero, their energies agreed within 0.13 meV per atom in nine of ten, but about one magnetic run in fifty ended in another state."}}, "run_times": {"relaxation_and_ground_state": ["The learned potential PET-MAD, first guess at the structure, which DFT may not use (8 atoms): 10 s on 4 vCPUs (AMD EPYC).", "r²SCAN+rVV10 single point, 3 runs (8 atoms): from 5 s (32 k-points) to 11 s (144 k-points) on 4 vCPUs (AMD EPYC), summing to 25 s.", "r²SCAN+rVV10 relaxation (8 atoms, 32 k-points, 4 steps): 11 s on 4 vCPUs (AMD EPYC).", "r²SCAN+rVV10 single point with band energies, 2 runs (8 atoms, 36 k-points): 8 s (bands at 13 k-points) and 15 s (bands at 49 k-points) on 4 vCPUs (AMD EPYC).", "r²SCAN+rVV10+SOC single point with band energies, 2 runs (8 atoms, 32 k-points): 9 s (with a search for the band edges over many further k-points) and 11 s (bands at 8 k-points) on 16 vCPUs (AMD EPYC).", "Together these used 9.9 vCPU-minutes."]}}